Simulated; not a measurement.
{"formula": "CuAg2Au", "space_group": "P4/nmm", "property": "Bader charges", "method": {"name": "r²SCAN, with Bader's analysis of the density", "program": "our DFT code", "known_error": "In our tests on over 100 crystals, our DFT code's and VASP's mean charges of an element differed by 0.01 e in the median, and by about 0.3 e at most, in perchlorates, where our DFT code's match a calculation with all the electrons."}, "notes": ["A Bader charge is not an oxidation state: in a salt it's usually smaller, and in an alloy it also counts how the atoms share the space.", "Our own script averages the atoms' charges, and gives any maximum of the density on a bond between two like atoms of a non-metal or metalloid to those atoms.", "Electrons between the atoms, as in an electride, count as an atom's unless the density has a maximum there.", "The values leave out spin–orbit coupling."], "structure": {"origin_choice": 2, "cell": {"a": 4.126, "c": 7.463}, "sites": [["Cu", "2a", 0.75, 0.25, 0], ["Ag", "2b", 0.75, 0.25, 0.5], ["Ag", "2c", 0.25, 0.25, 0.2296], ["Au", "2c", 0.25, 0.25, 0.7767]], "relaxed_in": "r²SCAN", "starting_structure": "a calculated one from the Alexandria database"}, "values": {"mean_charges_e": {"Cu": 0.27, "Ag": 0.09, "Au": -0.45}, "mean_basin_volumes_Å3": {"Cu": 11.6, "Ag": 16.3, "Au": 19.5}}, "ground_state": {"method": "r²SCAN", "program": "our DFT code", "energy_above_hull_meV_per_atom": 29, "magnetic_order": "none"}, "run_times": {"this_property": ["Our DFT code, r²SCAN single point with Bader charges (8 atoms, 720 k-points): 18 s on 4 vCPUs (AMD EPYC)."]}}